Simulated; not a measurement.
{"formula": "Ti2RhGa", "space_group": "Cmmm", "property": "relaxed structure and formation energy", "method": {"name": "r²SCAN", "program": "dft", "known_error": "On alloys and other crystals with few anions or none in our tests, it missed measured formation enthalpies by 0.05 eV per atom and volumes by 1.5% on average. Its competing phases and elements may have used any of our builds. Put on one zero, their energies agreed within 0.13 meV per atom in nine of ten, but about one magnetic run in fifty ended in another state."}, "notes": ["A learned potential took the relaxation's first steps, and DFT finished it. No distortion of lower symmetry was looked for, except any that an order of spins or orbitals brings, so the crystal may be unstable against one.", "The hull is built from a list of measured and predicted phases of these elements, in the same method. Most of those were relaxed by a learned potential and then loosely by DFT, which in a few left the potential's cell as it was.", "In our tests the cohesive energies of 22 transition metals missed by 0.4 eV per atom on average, and a compound carries its elements' errors in proportion.", "The states at the Fermi level are averaged over about 0.1 eV.", "The formation energy is relative to ω-Ti (lower in r²SCAN than its usual form), fcc Rh and α-Ga.", "Our list of phases has no other structure of this formula, so none was compared.", "r²SCAN can give a metal moments that are too large, or that the real one lacks, and can choose the wrong order."], "values": {"formation_energy_eV_per_atom": -0.631, "energy_above_hull_meV_per_atom": 69, "cohesive_energy_eV_per_atom": 5.04, "band_gap_eV": 0.0, "states_at_fermi_level_per_eV_per_atom": 0.63, "unenhanced_sommerfeld_coefficient_mJ_per_K2_per_mol_of_atoms": 1.49, "density_g_per_cm3": 7.37, "volume_Å3_per_atom": 15.12, "magnetic_order": "antiferromagnetic", "kind_of_order_is_decided_in_this_method": true, "net_moment_μB_per_formula_unit": 0.0, "dimensions_of_bonding": 3, "is_polar": false, "nearest_neighbours_Å": {"Ti–Ga": 2.75, "Ti–Rh": 2.75}, "neighbours": {"Ti": "4 Rh at 2.75 Å, 4 Ga at 2.75 Å and 4 Ti (2 at 2.77 and 2 at 2.88 Å) [cuboctahedron]", "Rh": "8 Ti at 2.75 Å, 2 Ga at 2.77 Å and 2 Rh at 2.88 Å [cuboctahedron]", "Ga": "8 Ti at 2.75 Å, 2 Rh at 2.77 Å and 2 Ga at 2.88 Å [cuboctahedron]"}, "lowest_mixture_of_other_formulas": [{"formula": "Ti5Ga3", "space_group": "I4/mcm", "share_of_atoms": 0.429, "formation_energy_eV_per_atom": -0.507, "structure_is_from": "the Materials Project"}, {"formula": "Rh2TiGa", "space_group": "I4/mmm", "share_of_atoms": 0.357, "formation_energy_eV_per_atom": -0.951, "structure_is_from": "OQMD"}, {"formula": "Ti2Rh", "space_group": "I4/mmm", "share_of_atoms": 0.214, "formation_energy_eV_per_atom": -0.667, "structure_is_from": "the Materials Project"}], "energy_above_that_mixture_meV_per_atom": 69}, "structure": {"cell": {"a": 5.547, "b": 7.581, "c": 2.875}, "sites": [["Ti", "4e", 0.25, 0.25, 0], ["Rh", "2c", 0.5, 0, 0.5], ["Ga", "2d", 0, 0, 0.5]], "relaxed_in": "r²SCAN", "before_relaxation": {"source": "a calculated one from the Open Quantum Materials Database", "space_group": "Cmmm", "cell": {"a": 5.518, "b": 7.52, "c": 2.921}, "sites": [["Ti", "4e", 0.25, 0.25, 0], ["Rh", "2c", 0.5, 0, 0.5], ["Ga", "2d", 0, 0, 0.5]]}}, "run_times": {"relaxation_and_ground_state": ["The learned potential PET-MAD, first guess at the structure, which DFT may not use (4 atoms): 9 s on 4 vCPUs (Intel Xeon).", "r²SCAN single point, 10 runs: from 7 s (4 atoms, 576 k-points, light settings) to 21 s (8 atoms, 294 k-points, spin-polarised, light settings) on 4 vCPUs, summing to 2.1 min.", "r²SCAN single point, 2 runs (8 atoms, spin-polarised): 7 s (9×9×9 k-mesh) and 18 s (1,728 k-points) on 16 vCPUs (AMD EPYC).", "r²SCAN relaxation, 4 runs (spin-polarised): from 8 s (4 atoms, 640 k-points, 7 steps) to 51 s (4 atoms, 3,456 k-points, 5 steps) on 16 vCPUs, summing to 85 s.", "r²SCAN single point, 3 runs (spin-polarised, light settings): from 23 s (8 atoms, 288 k-points) to 1.9 min (4 atoms, 576 k-points) on 4 vCPUs, summing to 3.4 min.", "r²SCAN single point (16 atoms, 144 k-points, spin-polarised, light settings): 30 s on 16 vCPUs (Intel Xeon).", "r²SCAN single point with band energies (8 atoms, 1,728 k-points, bands at 320 k-points, spin-polarised): 21 s on 16 vCPUs (AMD EPYC).", "Together these used 65 vCPU-minutes."]}}